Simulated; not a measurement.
{"formula": "MgRhAg", "space_group": "P3m1", "property": "plasma frequency and Fermi velocity", "method": {"name": "r²SCAN", "program": "The DFT code and BoltzTraP2 26.3.1", "known_error": "In our tests on 28 metals, its plasma frequencies missed the measured ones by 13% in the median and were mostly too high, most of all in the magnets Fe and FeSn, at 1.7 and 2.6 times the measured."}, "notes": ["BoltzTraP2 interpolated the bands from 231 irreducible k-points. The sums over the Fermi surface are at 300 K, without spin–orbit coupling. The plasma frequency is Drude's, unscreened. All electrons are taken to have one mean free path λ, which isn't calculated. Correlations that make electrons heavier are left out."], "structure": {"cell": {"a": 4.445, "c": 5.506}, "sites": [["Mg", "1a", 0, 0, 0], ["Mg", "1b", "1/3", "2/3", 0.3335], ["Rh", "1a", 0, 0, 0.4857], ["Rh", "1c", "2/3", "1/3", 0.1554], ["Ag", "1b", "1/3", "2/3", 0.8335], ["Ag", "1c", "2/3", "1/3", 0.6538]], "relaxed_in": "r²SCAN", "starting_structure": "a calculated one from the Alexandria database"}, "values": {"plasma_frequency_eV": 4.25, "rms_fermi_velocity_1e5_m_per_s": 4.96, "resistivity_times_mean_free_path_1e-16_ohm_m2": 15.7, "lowest_plasma_frequency_eV": 3.91, "highest_plasma_frequency_eV": 4.41, "resistivity_times_mean_free_path_along_best_axis_1e-16_ohm_m2": 15.5, "resistivity_times_mean_free_path_along_worst_axis_1e-16_ohm_m2": 16.1}, "ground_state": {"method": "r²SCAN", "program": "dft", "energy_above_hull_meV_per_atom": 111, "magnetic_order": "none"}, "notes_on_the_results": {"notes": ["The plasma frequency is 4.41 eV in the ab plane and 3.91 along c, with a root mean square of 4.25. On their own k-mesh, these sums have 0.44 states per eV and atom at the Fermi level.", "The resistivity times λ is 15.5 × 10⁻¹⁶ Ω m² in the ab plane and 16.1 along c, with a harmonic mean of 15.7."]}, "run_times": {"this_property": ["r²SCAN single point with band energies, 3 runs (6 atoms, 525 k-points): from 16 s (bands at 101 k-points) to 65 s (bands at 320 k-points) on 4 vCPUs (Intel Xeon), summing to 2.1 min.", "BoltzTraP2, band interpolation and Boltzmann transport, 2 runs (6 atoms, 5 bands): 11 s (101 irreducible k-points) and 11 s (231 irreducible k-points) on 4 vCPUs (AMD EPYC).", "Together these used 9.9 vCPU-minutes."]}}